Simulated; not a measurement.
{"material": "amorphous SiO₂/largely crystalline HfO₂ with an oxide layer of 75% P and 25% Ti", "family": "dipole layers between amorphous silica and largely crystalline hafnia", "design": {"dopant": "P", "codopant": "Ti", "share": 25}, "added_cations_1e14_per_cm2": {"P": 5.44, "Ti": 1.81}, "method": "Learned potentials made this structure. NEP89 quenched the two films, and PET-MAD relaxed them, and then, with every mass set to 25 u, melted the middle of the stack at 5000 K, held it at 3200 K for 4.5 ps, cooled it to 1400 K in 9 ps and then to 100 K, and relaxed it. r²SCAN at 500 eV (PAW, Γ point, dipole correction) then relaxed it for up to 12 steps, towards 0.12 eV/Å. Atoms tagged 0 stayed where the potentials put them, and those tagged 2 moved as one body. The undoped stacks' and crystalline oxides' values were calculated beforehand in the DFT code, with the same PAW files. A threshold shift is the vacuum step of a blank, which is the same stack with a layer of HfO₂, less this stack's. Each film's order is measured by the strongest Bragg peak of its outermost 12 cations, which is 1 in a perfect crystal. With only that many atoms, even a glass has a sizeable peak by chance. They are mostly atoms that are held during the melt, so either film can be less ordered nearer the layer. A cell counts only if a chain of bonds to oxygen joins the silica to the hafnia. By our own rule, a bond is within 1.25 times the sum of two covalent radii, or 3.1 Å for Ag, Cd, Hg, Tl, Pb, Bi and Po. This test wasn't applied to the blank's cells, or to those of the check against measurements. In trials with P alone, no chain of bonds joined the silica to the hafnia in 3 of 16 cells. The shift of such a cell is that of two separate faces with the oxide between them, and not of a bonded gate stack.", "check_against_measurements": "This method missed its check: for six elements, differences between mean shifts were 0.32 V off, where 0.25 was allowed and predicting no change gives 0.44. That supports a large change's direction, and not its size. The other quantities are unchecked. No measured shift was compared for P. Measured with Ti alone, in other stacks: about +0.25 V for 1 nm of its oxide (Maeng et al., Applied Physics Letters 96, 082905, 2010).", "limits": "There is no silicon channel, gate metal or fixed charge, and the layer was put at the interface by hand. The potentials have no explicit long-range electrostatics. PET-MAD's energies favour large dipoles more than r²SCAN's do, so it probably exaggerates differences between layers. The slab's free faces can set its gap. The melt's height is fixed by an assumed volume for each oxide, which the added thickness mostly repeats.", "zero_of_the_shifts": "The blank only adds HfO₂ to HfO₂, which should shift nothing, yet its vacuum step lies 0.26 ± 0.05 V from that of the stack with no layer, for an unknown cause. So the zero of these shifts is unsure by about that much, and those from the blank were mostly more negative than the measured ones.", "threshold_shift_of_all_cells_V": {"mean": -0.419, "standard_error": 0.09, "cells": 112, "mean_from_the_stack_with_no_layer": -0.178}, "r2SCAN": {"vacuum_step_hafnia_less_silica_eV": -2.697, "slab_gap_eV": 2.137, "highest_filled_state_shares": {"Si": 0.04, "O": 0.96, "Hf": 0.0, "Ti": 0.0, "P": 0.0}, "lowest_empty_state_shares": {"Si": 0.0, "O": 0.2, "Hf": 0.02, "Ti": 0.77, "P": 0.01}, "threshold_shift_V": 1.279, "largest_force_left_eV_per_angstrom": 0.07, "dopants": {"P": {"effective_coordination_number": 3.91, "oxygen_bond_angstrom": 1.535, "share_of_its_oxygens_on_Si": 0.17, "share_of_its_oxygens_on_Hf": 0.67}, "Ti": {"effective_coordination_number": 4.71, "oxygen_bond_angstrom": 1.875, "share_of_its_oxygens_on_Si": 0.0, "share_of_its_oxygens_on_Hf": 0.8}}, "strongest_Bragg_peak_of_the_outermost": {"Hf": 1.0, "Si": 0.65}, "fewest_bonds_to_cut_to_part_the_films": 5, "Si_O_Si_bridges": 46, "oxygens_on_one_Si": 5, "O_O_bonds": 0}, "structure_from_the_learned_potentials": {"cell_angstrom": [10.5, 10.5, 30.0], "elements": "Si O O Si Si Si Si O O Si Si O Si O O O O O O Si O O Si O O O O Si O Si O Si O O O O O O Si O O O Si O Si O Si Si O Si O Si Si O O Si O O O O O O O Si O Si O O O O O O O O O Hf Hf Hf O O O Hf O Hf O Hf O Hf Hf Hf O O O Hf O O Hf Hf O O Hf Hf O O O Hf O O Hf O O Hf O O O O O Hf Hf O O Hf O O Hf O O Hf Hf O O O O O O O O O O O Hf O O O O Ti P O Ti O P O O O O P O O O O O O O O O P O O O P P", "tags": "000110000011010101110110011001011111011101001111100011011110010010101010121212222212222122112112112121211122111211212122112212222111211211211122111111111111111111111111111", "positions_angstrom": [[0.76, 0.581, 5.91], [4.452, 4.374, 8.076], [8.65, 3.185, 6.799], [3.491, 3.785, 12.14], [8.831, 5.61, 9.899], [4.683, 7.5, 6.609], [5.706, 1.906, 6.002], [0.191, 9.733, 6.616], [2.17, 0.05, 5.257], [8.631, 1.666, 6.21], [4.37, 8.489, 11.891], [3.94, 7.614, 10.596], [9.533, 9.768, 7.759], [10.272, 0.335, 16.252], [4.379, 6.017, 5.996], [10.295, 5.228, 13.305], [1.183, 1.844, 6.835], [3.702, 10.007, 11.848], [2.271, 5.994, 14.031], [9.32, 1.462, 13.101], [5.341, 3.475, 5.738], [5.734, 10.027, 9.193], [3.969, 6.199, 14.025], [3.704, 10.429, 7.512], [3.813, 7.754, 7.965], [5.947, 0.838, 11.413], [9.971, 6.736, 9.926], [9.352, 4.511, 7.403], [2.787, 3.875, 6.099], [1.323, 5.515, 12.857], [4.206, 8.718, 5.619], [8.888, 4.594, 12.881], [10.17, 10.115, 9.211], [2.038, 0.315, 15.26], [3.925, 6.302, 15.686], [9.66, 0.855, 11.655], [7.197, 1.58, 5.46], [5.956, 8.724, 11.606], [3.238, 4.355, 9.164], [4.011, 7.638, 13.195], [8.646, 0.603, 7.452], [3.9, 4.04, 10.587], [1.56, 3.396, 7.046], [2.054, 3.38, 8.592], [3.027, 7.362, 9.313], [1.899, 4.103, 12.256], [0.587, 7.61, 10.672], [4.308, 0.972, 11.421], [1.639, 8.163, 9.558], [7.62, 7.162, 7.758], [9.89, 1.242, 5.217], [4.726, 0.668, 8.542], [6.438, 9.956, 10.678], [3.799, 2.191, 12.357], [8.622, 8.436, 7.755], [9.565, 10.045, 10.715], [7.522, 6.462, 9.277], [3.94, 1.282, 9.828], [4.288, 4.775, 13.151], [9.582, 4.357, 8.999], [0.354, 4.46, 6.767], [10.36, 8.84, 11.419], [4.675, 0.869, 5.282], [4.265, 4.461, 6.451], [8.89, 2.986, 12.933], [3.661, 10.243, 5.887], [2.573, 5.82, 9.189], [8.454, 5.859, 7.174], [1.332, 6.672, 11.728], [5.608, 1.663, 7.619], [8.45, 5.069, 11.388], [6.298, 7.531, 6.871], [8.328, 3.845, 20.097], [6.579, 1.515, 24.781], [10.391, 8.815, 21.036], [5.141, 1.514, 23.255], [2.861, 10.413, 16.992], [10.396, 5.009, 23.251], [6.253, 10.263, 22.968], [9.024, 5.008, 24.719], [3.727, 6.769, 22.776], [10.391, 1.513, 23.252], [4.975, 10.151, 19.551], [5.138, 8.515, 23.261], [3.725, 10.267, 22.773], [7.726, 10.262, 24.353], [8.985, 3.254, 22.768], [3.66, 6.671, 20.481], [7.729, 6.761, 24.354], [7.73, 3.258, 24.351], [0.202, 9.312, 14.244], [9.024, 4.656, 17.849], [3.768, 8.519, 24.733], [0.674, 1.503, 19.348], [5.382, 7.803, 20.852], [8.979, 6.764, 22.769], [3.468, 0.056, 20.658], [6.591, 2.906, 20.579], [1.327, 8.514, 24.78], [0.217, 3.699, 19.526], [2.476, 6.764, 24.358], [5.932, 10.033, 17.868], [6.262, 3.262, 22.96], [4.797, 1.831, 21.09], [7.447, 1.287, 20.982], [3.36, 3.436, 20.783], [1.012, 3.261, 22.96], [6.585, 5.01, 24.781], [8.786, 10.346, 20.631], [1.731, 4.694, 17.462], [7.425, 10.058, 16.12], [2.478, 3.261, 24.354], [1.882, 8.659, 17.296], [9.264, 8.27, 17.459], [1.005, 6.763, 22.967], [2.729, 8.591, 20.662], [1.003, 10.264, 22.967], [1.0, 8.593, 19.41], [2.474, 10.265, 24.357], [9.02, 8.513, 24.724], [1.811, 2.131, 17.556], [3.449, 7.245, 17.246], [3.769, 1.514, 24.73], [3.734, 3.26, 22.772], [8.322, 6.62, 18.013], [6.254, 6.764, 22.97], [1.332, 5.011, 24.78], [10.39, 8.514, 23.253], [5.145, 5.011, 23.256], [4.649, 0.999, 17.161], [6.88, 1.892, 15.658], [2.155, 6.88, 18.978], [8.976, 10.264, 22.766], [4.906, 4.801, 21.077], [10.214, 1.301, 21.058], [6.58, 8.513, 24.783], [2.156, 5.104, 20.681], [7.572, 6.456, 16.155], [1.327, 1.517, 24.782], [2.247, 1.776, 20.677], [5.55, 2.847, 16.818], [6.234, 2.877, 18.642], [3.773, 5.012, 24.725], [9.019, 1.508, 24.726], [8.136, 0.624, 13.899], [1.03, 5.42, 19.128], [0.54, 0.08, 14.881], [6.209, 4.474, 15.876], [9.014, 10.011, 17.319], [4.399, 8.986, 16.958], [6.723, 7.72, 20.083], [10.195, 10.233, 18.925], [7.37, 6.343, 19.876], [3.597, 3.4, 16.291], [10.206, 6.61, 19.177], [6.944, 0.524, 14.914], [5.68, 0.05, 14.353], [0.156, 1.37, 14.043], [7.626, 8.675, 20.824], [3.51, 3.502, 18.739], [2.154, 10.479, 19.013], [4.512, 6.47, 18.726], [5.845, 6.395, 14.255], [8.002, 9.772, 10.504], [7.764, 10.466, 18.651], [9.232, 3.582, 18.918], [6.637, 8.105, 18.551], [9.329, 2.171, 18.373], [7.888, 5.048, 14.092], [6.83, 5.62, 15.074], [2.64, 3.433, 17.457]]}, "structure_after_r2SCAN": {"cell_angstrom": [10.5, 10.5, 30.0], "elements": "Si O O Si Si Si Si O O Si Si O Si O O O O O O Si O O Si O O O O Si O Si O Si O O O O O O Si O O O Si O Si O Si Si O Si O Si Si O O Si O O O O O O O Si O Si O O O O O O O O O Hf Hf Hf O O O Hf O Hf O Hf O Hf Hf Hf O O O Hf O O Hf Hf O O Hf Hf O O O Hf O O Hf O O Hf O O O O O Hf Hf O O Hf O O Hf O O Hf Hf O O O O O O O O O O O Hf O O O O Ti P O Ti O P O O O O P O O O O O O O O O P O O O P P", "tags": "000110000011010101110110011001011111011101001111100011011110010010101010121212222212222122112112112121211122111211212122112212222111211211211122111111111111111111111111111", "positions_angstrom": [[0.76, 0.581, 5.91], [4.452, 4.374, 8.076], [8.65, 3.185, 6.799], [3.517, 3.794, 12.111], [8.877, 5.642, 9.861], [4.683, 7.5, 6.609], [5.706, 1.906, 6.002], [0.191, 9.733, 6.616], [2.17, 0.05, 5.257], [8.631, 1.666, 6.21], [4.46, 8.519, 11.852], [4.004, 7.625, 10.587], [9.533, 9.768, 7.759], [10.764, 0.51, 16.191], [4.379, 6.017, 5.996], [10.376, 5.368, 13.356], [1.183, 1.844, 6.835], [3.756, 10.018, 11.853], [2.389, 6.071, 14.0], [9.645, 1.533, 12.949], [5.341, 3.475, 5.738], [5.767, 10.062, 9.197], [4.088, 6.205, 13.918], [3.704, 10.429, 7.512], [3.813, 7.754, 7.965], [5.952, 0.909, 11.404], [10.042, 6.744, 9.836], [9.352, 4.511, 7.403], [2.787, 3.875, 6.099], [1.4, 5.593, 12.856], [4.206, 8.718, 5.619], [9.052, 4.64, 12.821], [10.232, 10.084, 9.177], [2.399, 0.285, 14.995], [4.148, 6.217, 15.572], [9.98, 0.895, 11.531], [7.197, 1.58, 5.46], [6.038, 8.784, 11.572], [3.235, 4.361, 9.149], [4.159, 7.672, 13.178], [8.646, 0.603, 7.452], [3.903, 4.023, 10.563], [1.56, 3.396, 7.046], [2.054, 3.38, 8.592], [3.058, 7.37, 9.322], [1.938, 4.153, 12.29], [0.614, 7.623, 10.637], [4.314, 0.996, 11.406], [1.693, 8.204, 9.575], [7.62, 7.162, 7.758], [9.89, 1.242, 5.217], [4.726, 0.668, 8.542], [6.488, 10.047, 10.669], [3.791, 2.202, 12.356], [8.622, 8.436, 7.755], [9.652, 10.067, 10.674], [7.546, 6.484, 9.287], [3.928, 1.279, 9.822], [4.378, 4.795, 13.068], [9.582, 4.357, 8.999], [0.354, 4.46, 6.767], [10.329, 8.807, 11.406], [4.675, 0.869, 5.282], [4.265, 4.461, 6.451], [9.252, 3.052, 12.77], [3.661, 10.243, 5.887], [2.587, 5.832, 9.218], [8.454, 5.859, 7.174], [1.381, 6.708, 11.701], [5.608, 1.663, 7.619], [8.554, 5.158, 11.382], [6.298, 7.531, 6.871], [8.748, 3.894, 19.859], [7.042, 1.487, 24.514], [10.836, 8.782, 20.794], [5.604, 1.486, 22.988], [3.236, 10.425, 16.737], [10.859, 4.981, 22.984], [6.716, 10.234, 22.702], [9.487, 4.98, 24.452], [4.19, 6.741, 22.509], [10.854, 1.485, 22.985], [5.406, 10.141, 19.343], [5.601, 8.487, 22.994], [4.188, 10.239, 22.506], [8.189, 10.234, 24.086], [9.448, 3.225, 22.501], [4.093, 6.666, 20.247], [8.192, 6.733, 24.087], [8.192, 3.23, 24.084], [0.35, 9.381, 14.255], [9.427, 4.687, 17.6], [4.23, 8.491, 24.466], [1.08, 1.514, 19.09], [5.82, 7.801, 20.622], [9.442, 6.735, 22.502], [3.888, 0.062, 20.403], [7.061, 2.897, 20.355], [1.79, 8.486, 24.513], [0.616, 3.737, 19.295], [2.939, 6.735, 24.091], [6.324, 10.079, 17.636], [6.725, 3.234, 22.693], [5.251, 1.808, 20.835], [7.921, 1.288, 20.786], [3.863, 3.42, 20.478], [1.475, 3.233, 22.693], [7.048, 4.982, 24.514], [9.216, 10.33, 20.381], [2.128, 4.688, 17.241], [7.81, 10.264, 15.95], [2.941, 3.233, 24.088], [2.273, 8.667, 17.076], [9.616, 8.327, 17.152], [1.468, 6.735, 22.7], [3.168, 8.595, 20.414], [1.466, 10.236, 22.7], [1.43, 8.608, 19.166], [2.937, 10.236, 24.09], [9.482, 8.485, 24.457], [2.209, 2.148, 17.34], [3.849, 7.288, 17.068], [4.232, 1.486, 24.463], [4.197, 3.232, 22.505], [8.713, 6.67, 17.716], [6.717, 6.736, 22.703], [1.795, 4.983, 24.514], [10.853, 8.486, 22.986], [5.608, 4.983, 22.99], [4.994, 1.017, 16.984], [7.095, 2.041, 15.386], [2.573, 6.884, 18.777], [9.438, 10.236, 22.5], [5.392, 4.772, 20.819], [10.678, 1.275, 20.817], [7.042, 8.484, 24.516], [2.627, 5.048, 20.375], [7.924, 6.543, 15.887], [1.79, 1.489, 24.515], [2.698, 1.818, 20.37], [5.83, 2.908, 16.678], [6.676, 2.771, 18.443], [4.236, 4.984, 24.458], [9.482, 1.48, 24.459], [8.415, 0.735, 13.702], [1.427, 5.436, 18.854], [0.862, 0.151, 14.759], [6.447, 4.644, 15.952], [9.413, 10.074, 17.083], [4.799, 9.012, 16.739], [7.145, 7.727, 19.825], [10.6, 10.23, 18.7], [7.796, 6.359, 19.596], [3.897, 3.359, 15.932], [10.634, 6.673, 18.841], [7.236, 0.642, 14.715], [5.996, 0.042, 14.234], [0.471, 1.42, 13.909], [8.057, 8.664, 20.579], [4.039, 3.498, 18.362], [2.561, 10.483, 18.773], [4.95, 6.483, 18.511], [6.052, 6.403, 14.135], [8.064, 9.971, 10.54], [8.178, 10.46, 18.447], [9.636, 3.622, 18.672], [7.038, 8.139, 18.304], [9.725, 2.203, 18.153], [7.967, 4.852, 14.016], [7.042, 5.657, 14.958], [3.035, 3.435, 17.161]]}, "notes_on_the_results": {"note": "This is one small cell. Its step scatters from cell to cell by 0.6 to 1.2 V, depending on the layer, so only the mean of many is a prediction. A state's shares are as the DFT code divides it among the atoms, and another division would give other shares. In 32 of the 112 cells in the mean, cutting 3 bonds or fewer would part the two films. The other 80 have a mean shift of −0.44 ± 0.11 V."}, "run_times": ["melt and quench of 2 cells with the learned potential PET-MAD, 64 runs (171 atoms): 2,286 to 6,537 s each on 4 vCPUs (AMD EPYC, Intel Xeon).", "r²SCAN relaxation, 127 runs (171 atoms): 95 to 1,172 s each on 16 vCPUs (AMD EPYC, Intel Xeon).", "HSE06 single point, 3 runs (171 atoms): 509 to 821 s each on 16 vCPUs (AMD EPYC, Intel Xeon)."]}